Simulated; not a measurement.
{"formula": "Co3Ni8", "space_group": "C2/m", "property": "magnetic moments under pressure", "method": {"name": "r²SCAN, from cells of slightly less and more volume with the shape and atoms relaxed, at 0 K", "program": "dft", "known_error": "In our tests of r²SCAN on three strongly magnetic metals, the net moment's fall with pressure was within 12% of the measured one in two of them, but three times too small in YFe₂, and in 29 crystals whose d ln m/d ln V was 1 or more, another meta-GGA found no magnetic order in half, and typically differed by a factor of two in the rest."}, "notes": ["The remaining notes are on the crystal's structure and ground state.", "r²SCAN puts the magnetic metals Cr, Fe and Co too low in energy beside many of their compounds, so one that has been made can seem unstable, most of all where that element is among its competing phases.", "r²SCAN can give a metal moments that are too large, or that the real one lacks, and can choose the wrong order."], "structure": {"cell": {"a": 7.864, "b": 3.468, "c": 8.802, "beta": 104.37}, "sites": [["Co", "2a", 0, 0, 0], ["Co", "4i", 0.4572, 0, 0.1813], ["Ni", "4i", 0.0874, 0, 0.6361], ["Ni", "4i", 0.1833, 0, 0.2708], ["Ni", "4i", 0.2717, 0, 0.9096], ["Ni", "4i", 0.3621, 0, 0.5464]], "relaxed_in": "r²SCAN", "starting_structure": "a calculated one from the Alexandria database"}, "values": {"log_moment_slope_with_log_volume": 0.53, "hydrostatic_bulk_modulus_GPa": 220}, "ground_state": {"method": "r²SCAN", "program": "dft", "energy_above_hull_meV_per_atom": 10, "magnetic_order": "ferromagnetic"}, "notes_on_the_results": {"notes": ["With 2% less and more volume (steps of 0.02 in ln V), and the shape and atoms relaxed, in the same magnetic order, the pressure changes by +4.63 and −4.19 GPa, which is a bulk modulus of 220 GPa. Each 1% of volume changes a by 0.34%, b by 0.36% and c by 0.29%, and the angles too.", "The integral of the spin density's size, which is 1.24 μB per atom, changes by −1.07% when squeezed and by +1.06% when stretched, so d ln m/d ln V is 0.53. The net moment changes by −0.092 and +0.091 μB per formula unit."]}, "run_times": {"this_property": ["r²SCAN relaxation in a fixed cell, 3 runs (11 atoms, 768 k-points, spin-polarised): from 5 s (2 steps) to 5 s (3 steps) on one H100 GPU, summing to 15 s.", "r²SCAN relaxation in a fixed cell, 2 runs (11 atoms, 768 k-points, spin-polarised, 3 steps): 50 to 60 s each on 16 vCPUs.", "r²SCAN relaxation in a fixed cell, 4 runs (11 atoms, 768 k-points, spin-polarised): from 24 s (2 steps) to 79 s (1 step) on 16 vCPUs, summing to 3.2 min.", "Together these used 80 vCPU-minutes and 15 s of an H100."]}}